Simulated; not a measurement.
{"formula": "La3Rh7Au2", "space_group": "R-3m", "property": "Bader charges", "method": {"name": "r²SCAN, with Bader's analysis of the density", "program": "our DFT code", "known_error": "In our tests on over 100 crystals, our DFT code's and VASP's mean charges of an element differed by 0.01 e in the median, and by about 0.3 e at most, in perchlorates, where our DFT code's match a calculation with all the electrons."}, "notes": ["Sites are numbered by element in the order of the structure's list, and are given only where an element's atoms differ by 0.05 e or more.", "A Bader charge is not an oxidation state: in a salt it's usually smaller, and in an alloy it also counts how the atoms share the space.", "Our own script averages the atoms' charges, and gives any maximum of the density on a bond between two like atoms of a non-metal or metalloid to those atoms.", "Electrons between the atoms, as in an electride, count as an atom's unless the density has a maximum there.", "The values leave out spin–orbit coupling."], "structure": {"cell": {"a": 5.406, "c": 26.581}, "sites": [["La", "3a", 0, 0, 0], ["La", "6c", 0, 0, 0.1389], ["Rh", "3b", 0, 0, 0.5], ["Rh", "18h", 0.1652, 0.8348, 0.2478], ["Au", "6c", 0, 0, 0.3336]], "relaxed_in": "r²SCAN", "starting_structure": "a calculated one from the Alexandria database"}, "values": {"mean_charges_e": {"La": 1.52, "Rh": -0.5, "Au": -0.53}, "charges_of_unlike_sites_e": {"La1": 1.69, "La2": 1.43, "Rh1": -0.58, "Rh2": -0.48}, "mean_basin_volumes_Å3": {"La": 19.9, "Rh": 18.0, "Au": 19.4}}, "ground_state": {"method": "r²SCAN", "program": "our DFT code", "energy_above_hull_meV_per_atom": 0, "magnetic_order": "none"}, "run_times": {"this_property": ["Our DFT code, r²SCAN single point with Bader charges (12 atoms, 500 k-points): 39 s on 4 vCPUs (AMD EPYC)."]}}